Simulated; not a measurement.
{"formula": "PbPuBr6", "space_group": "C2/m", "property": "orbital make-up of the electronic states", "method": {"name": "r²SCAN+rVV10, with Löwdin's projections of the states", "program": "our DFT code", "known_error": "In our tests on 61 crystals, our DFT code and VASP agreed within 0.05 eV on a centre and 1 point on a share nine times in ten, but another choice of orbitals often changes a share by 10 to 60% of itself, and typically moves a centre by 0.1 eV, or by 0.3 for an early metal's d and 0.7 for a metal's p."}, "notes": ["Our DFT code projects the states on free atoms' orbitals, made orthogonal by Löwdin's method, and our own script averages over energy, so counts and shares are approximate.", "A shell's centre is the mean energy of the middle 80% of its filled states, over all its element's atoms, and its marks are the means around their 10% and 90% points. Its count includes its share of the bonds, so a formally empty shell has one too.", "Energies are from the valence-band top, and states are counted down to −12 eV, or −17 for Pb 6s, Pb 6p, Pu 6d and Br 4p. A shell may have gaps between its marks, so its centre is a mean and needn't be a level. Weight in a distant band can pull a mark far out, and the centre too.", "In reality the 5f states of Pu are much changed by spin–orbit coupling and by correlation, which are left out, so their figures are only a rough guide.", "The shares of the highest filled and the lowest empty state are means over any states that are degenerate with them. Those within 0.3 eV can differ, since a flatter band nearby can outweigh that state.", "The rest of the states lies in shells that aren't named, such as most elements' outer s, or in no orbital, as between the atoms. Most metals' empty p shells aren't projected on, so their neighbours' counts and shares take in part of that weight.", "The d shell of Pu is wide enough to take in part of the neighbours' states, so its weight in the filled states can be too high.", "These states are calculated without spin–orbit coupling, which would split Br 4p and Pb 6p.", "The remaining notes are on the crystal's structure and ground state.", "A partly filled 5f shell has several states in r²SCAN, and a calculation can end in one that is up to 0.1 eV per atom above the lowest, with another gap and another ranking of the magnetic orders.", "r²SCAN puts the filled 5f levels of plutonium too high and the empty ones too low, so the real gap may be much wider than r²SCAN's, as it was by 1.5 to 2 eV in our tests of three dioxides.", "r²SCAN+rVV10 can choose the wrong magnetic order, or give one to a crystal that really has none."], "caution": "The crystal's structure or ground state is in some doubt; see the notes after the results.", "structure": {"cell": {"a": 7.166, "b": 11.463, "c": 7.162, "beta": 106.1}, "sites": [["Pb", "2a", 0, 0, 0], ["Pu", "2d", 0, 0.5, 0.5], ["Br", "4i", 0.2391, 0, 0.7167], ["Br", "8j", 0.2157, 0.3329, 0.7464]], "relaxed_in": "r²SCAN+rVV10", "starting_structure": "a calculated one from the Alexandria database"}, "values": {"filled_shells": {"Pb 6s": {"electrons_per_atom": 2.0, "centre_eV": -6.58, "lower_mark_eV": -7.8, "upper_mark_eV": -0.9}, "Pb 6p": {"electrons_per_atom": 1.3, "centre_eV": null, "lower_mark_eV": null, "upper_mark_eV": -1.8}, "Pu 6d": {"electrons_per_atom": 2.3, "centre_eV": null, "lower_mark_eV": null, "upper_mark_eV": -1.5}, "Pu 5f": {"electrons_per_atom": 5.0, "centre_eV": -1.52, "lower_mark_eV": -2.3, "upper_mark_eV": -0.6}, "Br 4p": {"electrons_per_atom": 5.2, "centre_eV": -1.8, "lower_mark_eV": -3.1, "upper_mark_eV": -0.7}}, "shares_within_0.3_eV_of_the_valence_band_top_percent": {"Br 4p": 62, "Pu 5f": 26, "Pb 6s": 10, "Pu 6d": 1, "Pb 6p": 1, "the rest": 1}, "shares_within_0.3_eV_of_the_conduction_band_bottom_percent": {"Pu 5f": 86, "Br 4p": 11, "Pb 6p": 1, "the rest": 1}, "shares_of_the_highest_filled_state_percent": {"Br 4p": 63, "Pu 5f": 25, "Pb 6s": 11, "the rest": 1}, "shares_of_the_lowest_empty_state_percent": {"Pu 5f": 95, "Br 4p": 2, "Pb 6p": 2, "the rest": 1}, "other_spins_edge_below_the_valence_band_top_eV": 0.36, "other_spins_edge_above_the_conduction_band_bottom_eV": 1.18, "top_and_bottom_have_opposite_spins": false}, "ground_state": {"method": "r²SCAN+rVV10", "program": "our DFT code", "energy_above_hull_meV_per_atom": 33, "magnetic_order": "ferromagnetic", "kind_of_order_is_decided_in_this_method": false}, "notes_on_the_results": {"notes": ["Part of Pb 6p lies far down, among the s bands, which pull its lower mark down to −13.9 eV, and can pull its centre too, which comes out at −4.00 eV, so neither is given as a value.", "Part of Pu 6d lies far down, among the s bands, which pull its lower mark down to −14.1 eV, and can pull its centre too, which comes out at −4.69 eV, so neither is given as a value.", "The remaining notes are on the crystal's structure and ground state.", "The ground state's moments on plutonium are the spins alone, without the orbital moments that spin–orbit coupling brings. The real moments on plutonium, and their order, may be quite different, or they may vanish.", "The magnetic order is undecided, since the lowest states are too close to rank with confidence."]}, "run_times": {"this_property": ["Our DFT code, r²SCAN+rVV10 single point with density of states (8 atoms, 5×5×5 k-mesh, 800-point k-mesh for the density of states, spin-polarised): 96 s on 16 vCPUs (Intel Xeon)."]}}